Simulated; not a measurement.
{"property": "adsorption energy", "adsorbate": "N", "adsorbate_name": "nitrogen atom", "adsorbate_formula": "N", "surface": "bare ZrN(100)", "series": ["Adsorption of single atoms on bare ZrN(100), changing the element", "Adsorption of NHx on bare ZrN(100), changing the number of H", "Adsorption of N on the bare (100) faces of cubic nitrides and carbides, changing the compound"], "definition": "The energy of the slab with one adsorbate, less those of the relaxed clean slab and the free adsorbate, so that a negative one means binding. It has no zero-point, thermal or spin–orbit term.", "method": "Plane-wave PAW DFT, with a dipole correction and Gaussian smearing of 0.2 eV, extrapolated to none. r²SCAN+rVV10 relaxed the slabs at a cutoff of 570 eV with a shifted 2×2 mesh, and their energies are single points with a Γ-centred 3×3 mesh. rev-vdW-DF2, vdW-DF2 and RPBE each relaxed the lowest structure and its references again, with no search of its own (so a looser form may be lower in it) and with the slab scaled to its own lattice, at 510 eV (570 for vdW-DF2). The free adsorbate is in a box, at Γ with 0.01 eV of smearing. The DFT code's cutoffs are the middle of a smooth edge, and its single points have its search for lower electronic states. The slab's runs have no spin, and that with the adsorbate was tested for a magnetic state.", "slab": "The slab was cut from the bulk crystal, with 4 atomic layers. The lowest 2 are held at the bulk's places. Its cell has 52 Zr and 52 N, and one adsorbate on one side, which is 0.73 per nm².", "search": "The learned potential PET-MAD with D3 and another learned potential proposed poses from 128 starts and 8 further moves. DFT took a few steps in 5 trials, and went on to relax 3. The search didn't look for reactions with the surface or for sites beneath it, which may lie lower. Starts were put in contact, so a barrier may lie between the gas and a structure here.", "known_errors": "Against 5 measured energies of small molecules on RuO₂, IrO₂ and TiN, r²SCAN+rVV10 failed our check. It missed them by 0.47 eV on average (41% of their mean), mostly binding too strongly. The other methods' errors in the energies were 31% in rev-vdW-DF2, 17% in vdW-DF2 and 36% in RPBE. Against the RPA on its own structures, on Cu, Ru, Mo and TiN, r²SCAN+rVV10 bound molecules more strongly by 0.42 eV on average (44%, in 38 cases), and atoms and radicals by 0.45 eV (12%, in 17). rev-vdW-DF2 did so by 21% and 13%. In 70 random cases, two searches that were at least as thorough as this one differed by over 0.05 eV in five (by up to 1.2 eV, or about 50%), and in a sixth only one of them found a minimum with the molecule whole. So a lower structure is missed in a few per cent or more. In 25 cases, 1.3 to 2 times the area moved the energy by 0.02 eV on average (1%), and 0.19 at most. On ten metallic faces two more held layers moved CO's and O's energies by 0.06 eV on average (2%), and by 0.13 at most.", "adsorption_energy_eV": {"r²SCAN+rVV10": -4.54, "rev-vdW-DF2": -4.58, "vdW-DF2": -5.03, "RPBE": -4.26}, "agreement": "The 4 functionals agree on the sign. They span 0.77 eV, or 17% of r²SCAN+rVV10's value.", "the_same_from_half_of_N2_eV": {"r²SCAN+rVV10": 0.25, "rev-vdW-DF2": 0.58, "vdW-DF2": 0.09, "RPBE": 0.81}, "in_r²SCAN+rVV10": {"geometry": {"about": "A bond here is a distance within 0.4 Å of the sum of two covalent radii, or 0.3 Å with H.", "binding": "It is bonded to 2 Zr of the surface.", "bonds_to_the_surface": {"adsorbate N to surface Zr (which had 5 N among its neighbours)": {"ang": [2.0, 2.0], "bond_index_ICOBI": [1.33, 1.33]}}, "height_of_its_lowest_N_over_the_outermost_N_and_Zr_ang": 1.63, "largest_move_in_the_slab_but_for_H_ang": {"Zr": 0.39}, "shortest_distance_to_its_periodic_images_ang": 11.67}, "parts_of_the_energy_eV": {"straining_the_slab": 2.04, "joining_the_two_in_those_shapes": -6.58}, "rVV10's_term_within_the_whole_eV": -0.04, "bader_charges_e": {"net_on_the_adsorbate's_atoms": -1.42, "at_its_closest_bonds_before_and_after": {"surface Zr (which had 5 N among its neighbours)": [1.99, 2.14]}}, "work_function_clean_and_covered_eV": [2.3, 2.81], "d_band_centre_of_the_clean_site_from_the_fermi_level_eV": {"Zr": 1.4}, "moments_muB": {"free_adsorbate": 3.0, "clean_slab": 0.0, "slab_with_the_adsorbate": 0.0, "of_which_on_the_adsorbate_by_hirshfeld": 0.0}, "vibrations": {"about": "Harmonic and unscaled. The slab is fixed. Modes against the surface are rough, and those under 100 cm⁻¹ aren't listed.", "adsorbed_per_cm": [608, 480, 297], "change_of_zero_point_energy_on_adsorption_eV": 0.09}, "other_relaxed_structures": [{"binding": "It is bonded to 1 N and 2 Zr of the surface, in a hollow with no atom of the next layer beneath it.", "closest_bonds": ["adsorbate N to surface Zr (which had 5 N among its neighbours), 2.19 Å", "adsorbate N to surface Zr (which had 5 N among its neighbours), 2.19 Å"], "energy_from_the_same_zero_eV": -4.26}, {"binding": "It is bonded to 1 N and 4 Zr of the surface.", "closest_bonds": ["adsorbate N to surface N (which had bonds to 5 Zr), 1.39 Å", "adsorbate N to surface Zr (which had 5 N among its neighbours), 2.54 Å"], "energy_from_the_same_zero_eV": -4.24}], "structure": {"about": "In Å, from the slab's nearest atom, with z along the outward normal.", "cell_ang": [[11.67, 0.0, 0.0], [0.0, 11.67, 0.0], [0.0, 0.0, 24.0]], "adsorbate": ["N -0.82 -1.23 1.34"], "nearest_atoms_of_the_slab": ["Zr 0.00 0.00 0.00", "Zr -1.64 -2.46 0.00", "N 0.69 -2.24 -0.45", "N -2.32 -0.22 -0.45", "N -3.94 -3.00 -0.22", "N 2.31 0.53 -0.22", "N -1.25 -4.80 -0.22", "N -0.39 2.34 -0.22", "Zr 2.80 -1.70 -0.38", "Zr -4.44 -0.76 -0.38"]}}, "as_the_other_functionals_relaxed_it": {"rev-vdW-DF2": {"lattice_longer_by_percent": 0.0, "bond_from_its_N_to_Zr_ang": 2.01}, "vdW-DF2": {"lattice_longer_by_percent": 2.4, "bond_from_its_N_to_Zr_ang": 2.03}, "RPBE": {"lattice_longer_by_percent": 0.9, "bond_from_its_N_to_Zr_ang": 2.02}}, "orbital_levels_from_the_vacuum_eV": {"about": "An empty level within 1.2 eV of the vacuum is left out.", "r²SCAN+rVV10": {"free_adsorbate": {"highest_filled": -8.85, "lowest_empty": -3.11}}}, "runs_below": "They are those on the slab with its adsorbate, and any that ran out of memory. The references' had like inputs, and are left out with their warnings. The first steps were stopped after six on purpose, which the DFT code can call a failure.", "run_times": ["relaxations with a learned potential, and not DFT (105 atoms): 7 s on one shared H100.", "search for poses with the learned potential PET-MAD-S 1.6.0 and D3 (105 atoms): 401 s on 16 vCPUs (AMD EPYC).", "r²SCAN+rVV10 first steps from several poses in the DFT code, 2 runs (105 atoms): 241 to 638 s each on 8 vCPUs (AMD EPYC).", "r²SCAN+rVV10 forces at displaced structures, for vibrations, in the DFT code (105 atoms): 335 s on 8 vCPUs (AMD EPYC).", "r²SCAN+rVV10 single point, 3 runs (105 atoms): 483 to 1,313 s each on 16 vCPUs (Intel Xeon).", "rev-vdW-DF2 relaxation (105 atoms): 256 s on 8 vCPUs (Intel Xeon).", "rev-vdW-DF2 single point (105 atoms): 145 s on 16 vCPUs (Intel Xeon).", "vdW-DF2 relaxation (105 atoms): 520 s on 8 vCPUs (Intel Xeon).", "vdW-DF2 single point (105 atoms): 77 s on 16 vCPUs (Intel Xeon).", "RPBE relaxation (105 atoms): 158 s on 8 vCPUs (Intel Xeon).", "RPBE single point (105 atoms): 127 s on 16 vCPUs (Intel Xeon)."]}